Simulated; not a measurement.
{"material": "amorphous Zn₅₅Sn₂₇In₁₂Ga₆ oxide", "family": "amorphous oxide semiconductors", "design": {"base": "Zn", "second": "In", "second_percent": 12, "third": "Sn", "third_percent": 27, "fourth": "Ga", "fourth_percent": 6}, "nominal_atomic_percent": {"Ga": 2.54, "In": 5.08, "O": 57.63, "Sn": 11.44, "Zn": 23.31}, "method": "One cell of this glass, which learned potentials quenched from the melt and DFT then relaxed. One cell's values scatter about the glass's. Springs kept the hot anions from pairing. So fast a quench leaves more disorder than a real glass has, and the composition may really crystallise or unmix. VASP then calculated the cells in r²SCAN+rVV10 at one k-point, without spin. A cell counts as relaxed if no force is over 0.15 eV/Å. A learned potential proposes how the ions follow a strain or a field, and directions in which it slides are pinned. That can leave one cell's modulus a fifth too high. The moduli are Voigt's averages, an upper bound. Neighbours are counted within 1.32 times the cation's usual distance to its three nearest anions, and their means are over the cations. The mean bond length averages each kind of bond's median. The formation energy is from the elements' crystals and molecules, whose runs had their own cutoff and k-meshes, with no correction. The electrons' responses are plain r²SCAN's. ε∞ is from our DFT code, by perturbation theory on a 3×3×3 mesh, with the cells as VASP had relaxed them. The ions' part of κ is VASP's, with Born charges from a finite field at one k-point. The spectrum is VASP's, of independent electrons on a 3×3×3 mesh, with the empty bands raised by HSE06's shift. Tauc's line is fitted where α is 30,000 to 200,000 per cm, and no gap is given where it ends well below the cells' lowest transitions. The index is at 633 nm, from our DFT code's ε∞, with that spectrum's dispersion.", "check_against_measurements": {"summary": "Against measurements on dense films and bulk glasses of oxides and oxynitrides, this method's mean error, and its root-mean-square error in a change, were: density 1% low and 5% (45 cases); Young's modulus 18% low and 21% (29 cases); index 1% high and 3% (34 cases); dielectric constant κ 3% low and 37% (76 cases); Tauc gap 13% low and 23% (31 cases, and 1 with no value). Over amorphous materials of all sorts, they were 1% high and 2% for 50 bond lengths, and 1% high and 13% for 53 coordination numbers. No formation energy or thermal conductivity was compared. Those cases had ε∞ from VASP's finite field at one k-point, so the index and κ with our DFT code's ε∞ haven't been compared with measurements.", "properties": {"density": {"bar": "met", "least_change_taken_as_resolved": "12%"}, "Young's modulus": {"bar": "missed, with an error in a change of 21% (23% among films), against a bar of 11% and 64% for predicting no change", "least_change_taken_as_resolved": "26%"}, "refractive index": {"bar": "missed, with an error in a change of 4.1% among films, against a bar of 3.5% and 19% for predicting no change", "least_change_taken_as_resolved": "7%"}, "dielectric constant κ": {"bar": "missed, with an error in a change of 37% (45% among films), against a bar of 15% and 90% for predicting no change", "least_change_taken_as_resolved": "57%"}, "mean bond length": {"bar": "missed, with an error in a change of 2.7% among films, against a bar of 2% and 22% for predicting no change", "least_change_taken_as_resolved": "4%"}, "mean coordination number": {"bar": "missed, with an error in a change of 13% (15% among films), against a bar of 10% and 69% for predicting no change", "least_change_taken_as_resolved": "17%"}}}, "atoms_in_the_cell": {"Ga": 2, "In": 6, "O": 60, "Sn": 12, "Zn": 24}, "density_g_per_cm3": 6.0, "youngs_modulus_gpa": 102.092, "mean_coordination": 4.659, "mean_bond_length_angstrom": 2.018, "formation_energy_ev_per_atom": -1.674, "static_dielectric_constant": 14.481, "refractive_index": 2.131, "bulk_modulus_gpa": 92.568, "shear_modulus_gpa": 38.783, "electronic_dielectric_constant": 4.238, "hse06_gap_between_levels_at_gamma_ev": 2.193, "failures": [], "structure_from_the_learned_potential": {"cubic_cell_side_angstrom": 11.015, "positions_angstrom": {"Ga": [[6.544, 0.856, 3.356], [3.911, 1.32, 7.335]], "In": [[2.016, 3.576, 10.925], [9.373, 6.834, 4.414], [2.022, 1.637, 4.808], [5.11, 8.534, 1.195], [0.452, 2.183, 7.665], [7.465, 2.398, 0.441]], "O": [[0.794, 3.111, 5.767], [5.093, 7.809, 5.488], [1.981, 6.464, 4.101], [5.932, 8.021, 8.131], [10.769, 6.054, 9.845], [5.767, 2.498, 3.824], [1.694, 7.529, 1.33], [8.784, 3.159, 3.609], [7.723, 7.9, 3.418], [1.2, 10.216, 1.714], [6.216, 5.16, 4.353], [5.902, 10.284, 3.981], [3.868, 10.141, 1.204], [0.191, 9.442, 6.942], [8.824, 5.657, 2.447], [9.601, 1.256, 6.473], [2.953, 1.384, 2.927], [1.076, 8.688, 9.579], [3.889, 2.136, 5.645], [0.928, 1.848, 0.131], [7.288, 3.021, 6.317], [3.089, 4.762, 5.932], [2.773, 9.701, 4.63], [8.344, 0.425, 3.648], [9.832, 3.327, 8.398], [8.094, 6.354, 10.605], [1.463, 3.707, 8.852], [3.71, 4.222, 3.192], [3.116, 6.15, 8.22], [8.638, 0.677, 0.09], [5.722, 10.647, 9.887], [4.096, 8.222, 10.341], [3.093, 10.802, 9.467], [0.529, 6.146, 6.888], [4.861, 10.77, 7.139], [0.151, 2.346, 3.057], [2.913, 8.839, 7.551], [6.225, 3.776, 1.472], [7.093, 8.957, 0.544], [3.425, 5.22, 0.492], [7.982, 0.365, 8.361], [8.946, 9.074, 9.104], [10.607, 8.418, 4.007], [9.801, 8.286, 0.956], [8.232, 6.518, 6.132], [7.174, 2.953, 9.442], [2.053, 0.855, 7.101], [5.503, 5.509, 9.67], [4.148, 2.727, 8.434], [10.614, 5.13, 4.221], [3.773, 2.409, 0.349], [9.326, 3.469, 0.701], [1.054, 4.618, 1.612], [10.865, 0.388, 8.767], [4.088, 7.396, 2.774], [0.385, 0.357, 4.622], [6.035, 1.165, 1.57], [6.196, 6.72, 1.599], [5.464, 4.862, 6.864], [8.24, 9.442, 6.096]], "Sn": [[9.435, 10.275, 7.444], [9.791, 1.578, 4.412], [8.132, 7.333, 1.393], [1.213, 5.093, 5.357], [1.539, 10.223, 8.298], [4.746, 3.908, 5.077], [2.566, 5.974, 2.2], [10.272, 4.091, 2.457], [4.515, 2.617, 2.174], [4.523, 9.461, 8.715], [7.659, 10.256, 10.137], [8.213, 2.281, 7.832]], "Zn": [[4.571, 6.633, 7.007], [7.048, 8.007, 6.513], [1.588, 7.358, 8.052], [3.048, 4.228, 7.836], [1.095, 1.104, 1.874], [3.266, 7.828, 4.516], [0.243, 8.555, 2.2], [6.813, 6.924, 9.408], [7.872, 9.642, 4.209], [7.347, 4.887, 6.1], [4.689, 9.913, 5.416], [2.891, 10.348, 2.816], [5.876, 6.971, 3.687], [10.335, 7.915, 10.141], [5.676, 3.886, 8.631], [2.22, 9.096, 0.246], [9.414, 4.955, 10.552], [5.547, 5.252, 0.534], [3.698, 6.392, 9.984], [10.36, 1.167, 10.551], [4.243, 0.576, 10.933], [0.748, 9.517, 5.043], [7.297, 4.253, 3.056], [10.963, 4.999, 8.321]]}}, "structure_relaxed_by_dft": {"cubic_cell_side_angstrom": 10.979, "positions_angstrom": {"Ga": [[6.524, 0.83, 3.327], [3.878, 1.288, 7.393]], "In": [[2.009, 3.582, 10.863], [9.352, 6.799, 4.43], [2.034, 1.593, 4.832], [5.1, 8.533, 1.201], [0.427, 2.182, 7.645], [7.437, 2.385, 0.441]], "O": [[0.781, 3.091, 5.739], [5.079, 7.783, 5.479], [1.967, 6.454, 4.094], [5.923, 7.994, 8.103], [10.799, 6.027, 9.817], [5.738, 2.467, 3.822], [1.668, 7.492, 1.334], [8.746, 3.134, 3.581], [7.709, 7.839, 3.417], [1.187, 10.186, 1.711], [6.192, 5.141, 4.356], [5.879, 10.201, 3.912], [3.837, 10.125, 1.183], [0.19, 9.379, 6.937], [8.796, 5.617, 2.413], [9.559, 1.252, 6.447], [2.947, 1.382, 2.936], [1.087, 8.687, 9.575], [3.888, 2.12, 5.682], [0.959, 1.837, 0.102], [7.236, 2.992, 6.263], [3.081, 4.747, 5.912], [2.77, 9.695, 4.634], [8.33, 0.411, 3.613], [9.76, 3.346, 8.357], [8.124, 6.349, 10.54], [1.431, 3.697, 8.802], [3.695, 4.222, 3.189], [3.079, 6.137, 8.195], [8.615, 0.664, 0.123], [5.716, 10.607, 9.864], [4.079, 8.226, 10.306], [3.14, 10.871, 9.332], [0.493, 6.151, 6.827], [4.888, 10.737, 7.106], [0.148, 2.332, 3.029], [2.904, 8.819, 7.526], [6.208, 3.758, 1.469], [7.079, 8.94, 0.576], [3.413, 5.211, 0.486], [7.956, 0.36, 8.346], [8.925, 9.028, 9.075], [10.557, 8.394, 4.013], [9.766, 8.269, 0.962], [8.211, 6.497, 6.14], [7.137, 2.926, 9.411], [2.021, 0.85, 7.055], [5.484, 5.515, 9.642], [4.107, 2.723, 8.471], [10.577, 5.103, 4.195], [3.756, 2.424, 0.353], [9.32, 3.417, 0.665], [1.052, 4.598, 1.602], [10.819, 0.391, 8.744], [4.07, 7.39, 2.761], [0.379, 0.343, 4.609], [6.003, 1.149, 1.542], [6.175, 6.693, 1.58], [5.444, 4.839, 6.865], [8.216, 9.414, 6.06]], "Sn": [[9.401, 10.231, 7.421], [9.766, 1.572, 4.39], [8.109, 7.297, 1.385], [1.209, 5.066, 5.331], [1.529, 10.202, 8.28], [4.741, 3.871, 5.085], [2.558, 5.95, 2.202], [10.234, 4.068, 2.429], [4.493, 2.613, 2.175], [4.53, 9.434, 8.672], [7.649, 10.215, 10.118], [8.16, 2.269, 7.789]], "Zn": [[4.549, 6.608, 6.999], [7.0, 7.992, 6.46], [1.554, 7.343, 8.015], [3.035, 4.216, 7.814], [1.118, 1.112, 1.86], [3.256, 7.813, 4.513], [0.231, 8.538, 2.209], [6.813, 6.894, 9.365], [7.886, 9.592, 4.158], [7.325, 4.87, 6.096], [4.699, 9.902, 5.387], [2.879, 10.311, 2.809], [5.847, 6.94, 3.675], [10.31, 7.876, 10.119], [5.64, 3.877, 8.635], [2.207, 9.056, 0.273], [9.411, 4.917, 10.489], [5.498, 5.225, 0.539], [3.675, 6.4, 9.952], [10.32, 1.193, 10.543], [4.231, 0.599, 10.881], [0.756, 9.474, 5.045], [7.27, 4.253, 3.048], [10.904, 4.999, 8.257]]}}, "run_times": ["r²SCAN response to a field in our DFT code, 4 runs (97 to 104 atoms): 28 to 37 s each on one H100."]}